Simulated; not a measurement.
{"formula": "Co5RhS8", "space_group": "F-43m", "property": "effective masses", "method": {"name": "r²SCAN without spin–orbit coupling or phonons, as the bare bands' conductivity masses, averaged over each edge's carriers at 300 K", "program": "The DFT code and BoltzTraP2 26.3.1", "known_error": "Our tests don't cover masses that fail their checks, or that are from a gap under 0.1 eV."}, "notes": ["Carrier masses, by BoltzTraP2 on the DFT code's bands in r²SCAN without spin–orbit coupling, whose gap is 0.06 eV. They are averaged over the carriers in all of a band edge's valleys at 300 K, with one relaxation time. The figures in these notes are only a guide, and aren't given as values.", "The remaining notes are on the crystal's structure and ground state.", "r²SCAN's large moments can open a gap in a chalcogenide or pnictide of Fe, Co or Ni that is really a metal, as FeSe is, though a real gap may also be over twice as wide.", "r²SCAN can choose the wrong magnetic order, or give one to a crystal that really has none."], "caution": "Some of these results are doubtful; see the notes after them.", "structure": {"cell": {"a": 9.457}, "sites": [["Co", "4a", 0, 0, 0], ["Co", "16e", 0.625, 0.625, 0.625], ["Rh", "4c", 0.25, 0.25, 0.25], ["S", "16e", 0.3887, 0.3887, 0.3887], ["S", "16e", 0.864, 0.864, 0.864]], "relaxed_in": "r²SCAN", "starting_structure": "a calculated one from the Alexandria database"}, "values": {"electron_mass_mₑ": null, "hole_mass_mₑ": null}, "ground_state": {"method": "r²SCAN", "program": "dft", "energy_above_hull_meV_per_atom": 57, "magnetic_order": "ferrimagnetic"}, "notes_on_the_results": {"notes": ["Electrons, whose edge lies at X: 4.31 mₑ in all directions. Their density-of-states mass, that of one band with both spins which would hold as many carriers as all their valleys do, is 8.35 mₑ. At the edge's own wavevector, the next band of its spin lies 0.09 eV higher. Among the states within 0.1 eV of the edge, that vertical distance falls to about 0.08 eV. The other spin's edge lies about 0.14 eV higher.", "Holes, whose edge lies at L: 0.69 mₑ in all directions. Their density-of-states mass, that of one band with both spins which would hold as many carriers as all their valleys do, is 2.36 mₑ. Two bands of one spin meet at the edge. The other spin's edge lies about 0.20 eV lower.", "With a gap under 0.1 eV the masses are unsure, since a slight error in the levels could close it, or change a light mass greatly."]}, "run_times": {"this_property": ["r²SCAN single point with band energies, 6 runs (14 atoms, 432 k-points, spin-polarised): from 14 s (bands at 16 k-points) to 66 s (bands at 247 k-points) on 16 vCPUs (AMD EPYC), summing to 4.4 min.", "BoltzTraP2, band interpolation and Boltzmann transport (14 atoms, 13 bands, 482 irreducible k-points): 14 s on 4 vCPUs (Intel Xeon).", "Together these used 71 vCPU-minutes."]}}